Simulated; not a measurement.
{"formula": "Sc3O3(PO4)", "space_group": "R3m", "property": "band gap under pressure", "method": {"name": "r²SCAN, from cells of slightly less and more volume with the shape and atoms relaxed, at 0 K", "program": "dft", "known_error": "In our tests of r²SCAN on nine mostly stiff crystals without moments, the gap's dE/d ln V was on average 1.0 eV from the measured one and its dE/dP 7 meV per GPa, though a soft crystal's error per GPa can be many times that."}, "notes": ["The remaining notes are on the crystal's structure and ground state.", "The gap in r²SCAN is typically 20 to 30% too narrow, by our tests."], "structure": {"cell": {"a": 8.317, "c": 7.214}, "sites": [["Sc", "9b", 0.1317, 0.8683, 0], ["P", "3a", 0, 0, 0.5974], ["O", "3a", 0, 0, 0.8158], ["O", "9b", 0.2079, 0.7921, 0.7694], ["O", "9b", 0.2321, 0.7679, 0.1987]], "relaxed_in": "r²SCAN", "starting_structure": "a calculated one from the Open Quantum Materials Database"}, "values": {"gap_slope_with_pressure_meV_per_GPa": 29.2, "gap_slope_with_log_volume_eV": -3.53, "least_direct_gap_slope_with_log_volume_eV": -4.08, "hydrostatic_bulk_modulus_GPa": 121}, "ground_state": {"method": "r²SCAN", "program": "dft", "energy_above_hull_meV_per_atom": 79, "band_gap_eV": 5.29, "magnetic_order": "none"}, "notes_on_the_results": {"notes": ["With 2% less and more volume (steps of 0.02 in ln V), and the shape and atoms relaxed, the pressure changes by +2.45 and −2.38 GPa, which is a bulk modulus of 121 GPa. Each 1% of volume changes a by 0.50% and c by 0.00%.", "The r²SCAN gap changes by +68 meV when squeezed and by −73 meV when stretched, so dE/d ln V is −3.53 eV and dE/dP is 29.2 meV per GPa.", "The least direct gap changes by +82 meV when squeezed and by −81 meV when stretched, so its dE/d ln V is −4.08 eV and its dE/dP is 33.8 meV per GPa."]}, "run_times": {"this_property": ["r²SCAN relaxation in a fixed cell, 7 runs (11 atoms, 7×7×7 k-mesh): from 5 s (2 steps) to 14 s (5 steps) on 16 vCPUs (AMD EPYC), summing to 70 s.", "r²SCAN single point with band energies, 3 runs (11 atoms, 80 k-points, bands at 26 k-points): 9 to 11 s each on 4 vCPUs (AMD EPYC), summing to 30 s.", "Together these used 21 vCPU-minutes."]}}